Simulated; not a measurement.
{"formula": "Mg2CoH5", "space_group": "P4/nmm", "property": "large polarons", "method": {"name": "r²SCAN, by Fröhlich's model and Feynman's solution of it, from the band masses, the Born charges and the vibrations at Γ", "program": "dft", "known_error": "In our tests on six simple semiconductors and halides, the electrons' coupling lay within 20% of the value that follows from measurements in five (listed by Devreese, arXiv:cond-mat/0004497) and was half of it in CuCl (whose measured phonon we took from memory), and holes, edges of d or f bands and compounds of Pb, Bi or Po weren't tested."}, "notes": ["Masses are in electron masses, at the polar phonons' energy from each band edge, and α is the Fröhlich coupling. The model leaves out short-range forces, which can trap a carrier whatever its α."], "caution": "Some of these results are doubtful; see the notes after them.", "structure": {"origin_choice": 2, "cell": {"a": 4.415, "c": 6.542}, "sites": [["Mg", "2a", 0.75, 0.25, 0], ["Mg", "2b", 0.75, 0.25, 0.5], ["Co", "2c", 0.25, 0.25, 0.2422], ["H", "2c", 0.25, 0.25, 0.0062], ["H", "8j", 0.0092, 0.0092, 0.2704]], "relaxed_in": "r²SCAN", "starting_structure": "a calculated one from the Materials Project"}, "values": {"electron_frohlich_coupling": 1.31, "electron_polaron_binding_meV": 60, "electron_polaron_mass_m_e": 0.86, "hole_frohlich_coupling": 2.51, "hole_polaron_binding_meV": 118, "hole_polaron_mass_m_e": 3.8, "mean_longitudinal_polar_phonon_meV": 45}, "ground_state": {"method": "r²SCAN", "program": "dft", "energy_above_hull_meV_per_atom": 0, "magnetic_order": "none"}, "notes_on_the_results": {"notes": ["ε∞ is 7.02 and ε₀ is 17.7, and 1/ε∞ − 1/ε₀, as a mean over directions, is 0.0868. The longitudinal polar modes that screen most lie at about 40 meV.", "Electrons, at M: the conductivity mass is 0.67, and α uses ⟨√m⟩² = 0.71, over 2 bands. Summed over the polar modes, α is 1.31, and with a mean phonon of 45 meV the length √(ħ/2mω) is 10.9 Å. The polaron is bound by 60.5 meV, and its mass is 0.86. By direction and band, the masses run from about 0.44 to 1.5 or more, so one mass stands for them only roughly.", "Holes, at Γ: the conductivity mass is 2.3, and α uses ⟨√m⟩² = 2.6. Summed over the polar modes, α is 2.51, and with a mean phonon of 45 meV the length √(ħ/2mω) is 5.6 Å. The polaron is bound by 118 meV, and its mass is 3.8. So heavy a carrier, with so short a length, may really be a small polaron, which this model doesn't describe.", "Each band within 0.12 eV of an edge is calculated out to 0.4 Å⁻¹ from it, and interpolated smoothly between the calculated directions. The conductivity mass is from the carriers' mean squared speed in those bands, by Boltzmann's weights. Their kT is set to two fifths of the phonons' energy, so that a parabolic band's current would be carried at that energy.", "For the coupling and the range of masses, a band is taken as a parabola in each direction, which understates α and the polaron's mass where it flattens further out. Where it doesn't reach the phonons' energy, the parabola is fitted where it comes nearest to that, and is rough. In the coupling, a split-off band counts by its Boltzmann factor at 300 K, or is left out if it's over 0.04 eV away and flat in some direction. A polaron's mass is the conductivity mass times the factor that Feynman's whole solution gives for the ellipsoid that best fits its band.", "With so narrow a calculated gap, ε∞ and a light band's mass can be far off, and the polarons' values with them.", "The remaining notes are on the crystal's structure and ground state.", "In r²SCAN, a gap as narrow as this crystal's is often half the real one, or less."]}, "run_times": {"this_property": ["r²SCAN DFPT Γ-point phonons, permittivity and Born charges with their ground state (16 atoms, 108 k-points, further k-points of its own for the field's response): 25 s on 16 vCPUs (AMD EPYC).", "r²SCAN single point with band energies, 2 runs (16 atoms, 245 k-points, bands at 49 k-points): 9 to 10 s each on 4 vCPUs (AMD EPYC).", "Together these used 7.9 vCPU-minutes."]}}